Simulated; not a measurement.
{"formula": "ZrVTe4", "space_group": "P2/m", "property": "electric field gradients and quadrupole couplings", "method": {"name": "r²SCAN+rVV10", "program": "dft", "known_error": "In our tests on 74 crystals, none a known magnet or with a U, 83 quadrupole couplings lay typically 10% from the measured ones, but small ones can be far off, and in four salts with nearly degenerate d orbitals Fe's Mössbauer splittings were mostly 1.6 to 3 times too large."}, "notes": ["The gradients are for atoms at rest. Vzz is the tensor's principal value of largest size. A coupling is the size of eQVzz/h, for the isotope's tabulated quadrupole moment Q (Stone, IAEA, INDC(NDS)-0833, 2021). A site's number counts its element's sites in the structure's order.", "Spin–orbit coupling is left out, which can move the gradients at and beside Te. In our tests it moved some heavy elements' by next to nothing, and Bi's in Bi₂Se₃ by over half.", "The gradients are those of the magnetic state, whose order, uneven filling of the orbitals or slight distortion can give a site a gradient or an asymmetry that the structure's symmetry forbids. Where it makes a site's atoms differ, the largest is given. An NQR line leaves out the hyperfine field of that order, which would split it.", "The remaining notes are on the crystal's structure and ground state.", "r²SCAN+rVV10 can give a metal moments that are too large, or that the real one lacks, and can choose the wrong order."], "caution": "Some of these results are doubtful; see the notes after them.", "values": {"sites": {"Zr": {"Vzz_1e21_V_per_m2": -5.03, "asymmetry": 0.45, "isotope": "91Zr", "quadrupole_coupling_size_MHz": 21.4, "highest_NQR_line_MHz": 6.19}, "V": {"Vzz_1e21_V_per_m2": 3.24, "asymmetry": 0.96, "Vzz_axis": "along b", "isotope": "51V", "quadrupole_coupling_size_MHz": 4.07, "highest_NQR_line_MHz": 0.786}, "Te1": {"Vzz_1e21_V_per_m2": -7.83, "asymmetry": 0.63}, "Te2": {"Vzz_1e21_V_per_m2": 9.58, "asymmetry": 0.85}}}, "structure": {"cell": {"a": 6.677, "b": 3.819, "c": 6.633, "beta": 90.16}, "sites": [["Zr", "1a", 0, 0, 0], ["V", "1e", 0.5, 0.5, 0], ["Te", "2m", 0.3467, 0, 0.7443], ["Te", "2n", 0.1777, 0.5, 0.2694]], "relaxed_in": "r²SCAN+rVV10", "starting_structure": "a calculated one, made by putting other elements into a structure from the Materials Project or the Crystallography Open Database and relaxing it with the learned potential PET-OMat"}, "ground_state": {"method": "r²SCAN+rVV10", "program": "dft", "energy_above_hull_meV_per_atom": 74, "magnetic_order": "ferromagnetic"}, "notes_on_the_results": {"notes": ["By Löwdin's projections, V's d orbitals hold 3.83 electrons, and dxy + dx²−y² − (dxz + dyz)/2 − dz² is +0.20, with z along the axis of Vzz. These counts move charge from anions to cations, so they compare only between sites with like neighbours, and to about 0.03 electron. A positive imbalance makes Vzz more positive, but uneven p orbitals, which aren't counted, often outweigh it.", "At Zr, Te1 and Te2, a coarser mesh of k-points may change the gradient by up to a quarter, or by 0.04 × 10²¹ V/m² where it is small.", "Where the asymmetry is near 1, Vzz's sign and axis say little."]}, "run_times": {"this_property": ["r²SCAN+rVV10 single point with electric field gradients, 2 runs (6 atoms, spin-polarised): 62 s (1,078 k-points) and 2.2 min (2,268 k-points) on 16 vCPUs (AMD EPYC).", "r²SCAN+rVV10 single point (6 atoms, 512 k-points, spin-polarised): 58 s on 16 vCPUs (AMD EPYC).", "Together these used 67 vCPU-minutes."]}}